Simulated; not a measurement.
{"formula": "LaCoCuGa2", "space_group": "P4/nmm", "property": "orbital make-up of the electronic states", "method": {"name": "r²SCAN, with Löwdin's projections of the states", "program": "our DFT code", "known_error": "In our tests on 61 crystals, our DFT code and VASP agreed within 0.05 eV on a centre and 1 point on a share nine times in ten, but another choice of orbitals often changes a share by 10 to 60% of itself, and typically moves a centre by 0.1 eV, or by 0.3 for an early metal's d and 0.7 for a metal's p."}, "notes": ["Our DFT code projects the states on free atoms' orbitals, made orthogonal by Löwdin's method, and our own script averages over energy, so counts and shares are approximate.", "A shell's centre is the mean energy of the middle 80% of its filled states, over all its element's atoms, and its marks are the means around their 10% and 90% points. Its count includes its share of the bonds, so a formally empty shell has one too.", "Energies are from the Fermi level, and states are counted down to −12 eV, or −17 for La 5d, Ga 4s and Ga 4p. A shell may have gaps between its marks, so its centre is a mean and needn't be a level. Weight in a distant band can pull a mark far out, and the centre too.", "Densities of states are of both spins, and are converged to about 5%, except beside narrow peaks and in dips. Those at the Fermi level are averaged over about 0.1 eV, so beside a steep edge they take in its tail.", "The rest of the states lies in shells that aren't named, such as most elements' outer s, or in no orbital, as between the atoms. Most metals' empty p shells aren't projected on, so their neighbours' counts and shares take in part of that weight.", "The d shell of La is wide enough to take in part of the neighbours' states, so its weight in the filled states and at the Fermi level can be too high.", "The f shell of La is empty in the free atom, so its count is mixed in from other states, and its weight in the filled states and at the Fermi level depends much on the projection.", "The remaining notes are on the crystal's structure and ground state.", "r²SCAN puts the magnetic metals Cr, Fe and Co too low in energy beside many of their compounds, so one that has been made can seem unstable, most of all where that element is among its competing phases.", "r²SCAN can give a metal moments that are too large, or that the real one lacks, and can choose the wrong order."], "structure": {"origin_choice": 2, "cell": {"a": 4.386, "c": 9.345}, "sites": [["La", "2c", 0.25, 0.25, 0.2403], ["Co", "2c", 0.25, 0.25, 0.6068], ["Cu", "2a", 0.75, 0.25, 0], ["Ga", "2b", 0.75, 0.25, 0.5], ["Ga", "2c", 0.25, 0.25, 0.8614]], "relaxed_in": "r²SCAN", "starting_structure": "a calculated one from the Open Quantum Materials Database"}, "values": {"filled_shells": {"La 5d": {"electrons_per_atom": 2.3, "centre_eV": -2.46, "lower_mark_eV": -6.8, "upper_mark_eV": -0.3}, "La 4f": {"electrons_per_atom": 0.2, "centre_eV": -1.71, "lower_mark_eV": -4.5, "upper_mark_eV": -0.2}, "Co 3d": {"electrons_per_atom": 7.9, "centre_eV": -1.84, "lower_mark_eV": -3.1, "upper_mark_eV": -0.5}, "Cu 3d": {"electrons_per_atom": 9.7, "centre_eV": -3.12, "lower_mark_eV": -3.7, "upper_mark_eV": -2.4}, "Ga 4s": {"electrons_per_atom": 1.2, "centre_eV": -6.47, "lower_mark_eV": -8.4, "upper_mark_eV": -2.6}, "Ga 4p": {"electrons_per_atom": 2.4, "centre_eV": -2.56, "lower_mark_eV": -7.3, "upper_mark_eV": -0.5}}, "states_at_the_fermi_level_per_eV_per_atom": 0.47, "mean_states_per_eV_per_atom_in_ranges_from_the_fermi_level": {"−1.5 to 0 eV": 0.83, "−0.3 to 0 eV": 0.59, "0 to 0.3 eV": 0.57, "0 to 1.5 eV": 0.54}, "shares_at_the_fermi_level_percent": {"Co 3d": 33, "Ga 4p": 26, "La 5d": 24, "Cu 3d": 4, "La 4f": 3, "Ga 4s": 2, "the rest": 7}, "states_at_the_fermi_level_per_eV_per_atom_of_its_element": {"La 5d": 0.58, "La 4f": 0.063, "Co 3d": 0.79, "Cu 3d": 0.1, "Ga 4s": 0.029, "Ga 4p": 0.31}}, "ground_state": {"method": "r²SCAN", "program": "our DFT code", "energy_above_hull_meV_per_atom": 124, "magnetic_order": "antiferromagnetic"}, "notes_on_the_results": {"notes": ["Within 1.5 eV of the Fermi level the density of states, per eV and atom and averaged over about 0.1 eV, is highest (1.07) at −0.50 eV. Within 1.5 eV of the Fermi level it is lowest (0.35) at +1.40 eV."]}, "run_times": {"this_property": ["Our DFT code, r²SCAN single point with density of states (20 atoms, 192 k-points, 900-point k-mesh for the density of states, spin-polarised): 85 s on 16 vCPUs (AMD EPYC)."]}}